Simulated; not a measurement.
{"formula": "SrCa2", "space_group": "P-3m1", "property": "orbital make-up of the electronic states", "method": {"name": "r²SCAN, with Löwdin's projections of the states", "program": "our DFT code", "known_error": "In our tests on 61 crystals, our DFT code and VASP agreed within 0.05 eV on a centre and 1 point on a share nine times in ten, but another choice of orbitals often changes a share by 10 to 60% of itself, and typically moves a centre by 0.1 eV, or by 0.3 for an early metal's d and 0.7 for a metal's p."}, "notes": ["Our DFT code projects the states on free atoms' orbitals, made orthogonal by Löwdin's method, and our own script averages over energy, so counts and shares are approximate.", "Densities of states are of both spins, and are converged to about 5%, except beside narrow peaks and in dips. Those at the Fermi level are averaged over about 0.1 eV, so beside a steep edge they take in its tail.", "The rest of the states lies in shells that aren't named, such as most elements' outer s, or in no orbital, as between the atoms. Most metals' empty p shells aren't projected on, so their neighbours' counts and shares take in part of that weight.", "The empty d shells of Sr and Ca are projected on for the shares, and not for the counts.", "The d shells of Sr and Ca are wide enough to take in part of the neighbours' states, so their weight at the Fermi level can be too high."], "caution": "The crystal's structure or ground state is in some doubt; see the notes after the results.", "structure": {"cell": {"a": 4.067, "c": 9.914}, "sites": [["Sr", "1a", 0, 0, 0], ["Ca", "2d", "1/3", "2/3", 0.3409]], "relaxed_in": "r²SCAN", "starting_structure": "a calculated one from the Alexandria database"}, "values": {"states_at_the_fermi_level_per_eV_per_atom": 1.03, "mean_states_per_eV_per_atom_in_ranges_from_the_fermi_level": {"−1.5 to 0 eV": 0.82, "−0.3 to 0 eV": 1.08, "0 to 0.3 eV": 1.01, "0 to 1.5 eV": 1.67}, "shares_at_the_fermi_level_percent": {"Ca 3d": 41, "Sr 4d": 31, "the rest": 28}, "states_at_the_fermi_level_per_eV_per_atom_of_its_element": {"Sr 4d": 0.96, "Ca 3d": 0.63}}, "ground_state": {"method": "r²SCAN", "program": "our DFT code", "energy_above_hull_meV_per_atom": 30, "magnetic_order": "ferromagnetic", "kind_of_order_is_decided_in_this_method": false}, "notes_on_the_results": {"notes": ["This analysis names no shell of its elements.", "Within 1.5 eV of the Fermi level the density of states, per eV and atom and averaged over about 0.1 eV, is highest (2.28) at +0.85 eV. Within 1.5 eV of the Fermi level it is lowest (0.56) at the lower end of that range.", "The remaining notes are on the crystal's structure and ground state.", "Another structure of this formula, one built by analogy in space group P-62m, lies 29 meV per atom below the crystal.", "The magnetic order is undecided, since a rougher run with opposed spins, which are slight within the atomic spheres, ended near or below parallel spins and wasn't followed up. DFT often gives a metal weak moments that the real one lacks, so this one's may not be real."]}, "run_times": {"this_property": ["Our DFT code, r²SCAN single point with density of states, 4 runs (3 atoms, 2,527-point k-mesh for the density of states, spin-polarised): from 25 s (400 k-points) to 68 s (1,350 k-points) on 16 vCPUs (AMD EPYC), summing to 2.7 min."]}}